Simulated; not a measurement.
{"formula": "Ho3ReO7", "space_group": "C222_1", "property": "relaxed structure and formation energy", "method": {"name": "r²SCAN", "program": "our DFT code", "known_error": "On compounds of trivalent lanthanides with 4f in the core in our tests, it missed measured volumes by 1.5% and five formation enthalpies by 0.1 eV per atom on average. Its competing phases and elements may have used any of our builds. Put on one zero, their energies agreed within 0.13 meV per atom in nine of ten, but about one magnetic run in fifty ended in another state."}, "notes": ["A learned potential took the relaxation's first steps, and DFT finished it. No distortion of lower symmetry was looked for, except any that an order of spins or orbitals brings, so the crystal may be unstable against one.", "The hull is built from a list of measured and predicted phases of these elements, in the same method. Most of those were relaxed by a learned potential and then loosely by DFT, which in a few left the potential's cell as it was.", "A label such as Ho1 counts that element's sites, in the structure's order.", "The formation energy is relative to hcp Ho (taken without spin, though weak 5d moments would lower that metal by about 20 meV per atom in r²SCAN with 4f frozen), hcp Re and O₂ molecules.", "Ho is calculated as trivalent, with its 4f electrons held in the core, so their moment and levels are left out. Its PAW file is pslibrary's, regenerated with an added f projector that was set by agreement with VASP.", "Holding 4f in the core leaves false steps in formation energy from one lanthanide to the next. In our tests against measurement, and relative to La₂O₃, the sesquioxides in plain r²SCAN are bound too weakly by 0.4 eV for each Pr, 0.25 for Nd and 0.1 for Sm, and too strongly by up to 0.1 for Tb to Er and 0.2 for Tm. Gd's and Lu's, with 4f in the valence, are 0.15 and 0.2 too weak on that scale. The steps are smaller in alloys. The energy above the hull mostly cancels these steps. A frozen 4f shell overstates the lanthanides' contraction. In our r²SCAN tests against measured cells, insulators' volumes were typically 2% too large with Pr or Nd and 1 to 2% too small with Dy to Tm, against 0.5% too large with Y, La or Lu.", "The calculation leaves out spin–orbit coupling, which is strong on Re, and can change or remove the moments, and with them the order and any gap.", "r²SCAN can choose the wrong magnetic order, or give one to a crystal that really has none."], "caution": "Some of these results are doubtful; see the notes after them.", "values": {"formation_energy_eV_per_atom": -3.261, "energy_above_hull_meV_per_atom": 27, "band_gap_eV": 0.58, "gap_is_direct": false, "least_direct_gap_eV": 0.61, "density_g_per_cm3": 9.25, "volume_Å3_per_atom": 12.94, "magnetic_order_without_4f_moments": "antiferromagnetic", "kind_of_order_is_decided_in_this_method": true, "net_moment_without_4f_moments_μB_per_formula_unit": 0.0, "dimensions_of_bonding": 3, "is_polar": false, "nearest_neighbours_Å": {"Re–O": 1.89, "Ho–O": 2.2}, "neighbours": {"Ho1": "8 O (4 at 2.30, 2 at 2.34 and 2 at 3.05 Å) [distorted HoO₈ cube]", "Ho2": "7 O at 2.20 to 2.37 Å", "Re": "6 O (2 at 1.89 and 4 at 2.00 Å) [ReO₆ octahedron, angles 80 to 99°]", "O1 and O3": "4 Ho at 2.20 to 2.34 Å", "O2": "2 Re at 2.00 Å (134° apart) and 2 Ho at 2.37 Å", "O4": "1 Re at 1.89 Å and 3 Ho (1 at 2.26, 1 at 2.36 and 1 at 3.05 Å)", "O5": "1 Re at 2.00 Å and 3 Ho (1 at 2.26, 1 at 2.30 and 1 at 2.37 Å)"}, "shortest_distances_of_other_pairs_Å": {"Ho–Re": 3.44, "Ho–Ho": 3.45, "Re–Re": 3.67}, "lowest_mixture_of_other_formulas": [{"formula": "Ho5Re2O12", "space_group": "C2/m", "share_of_atoms": 0.576, "formation_energy_eV_per_atom": -3.231, "structure_is_from": "the Materials Project"}, {"formula": "Ho6ReO12", "space_group": "R-3", "share_of_atoms": 0.288, "formation_energy_eV_per_atom": -3.525, "structure_is_from": "the Materials Project"}, {"formula": "Ho2ReO6", "space_group": "P2/c", "share_of_atoms": 0.136, "formation_energy_eV_per_atom": -3.03, "structure_is_by_analogy": true}], "energy_above_that_mixture_meV_per_atom": 27}, "structure": {"cell": {"a": 7.448, "b": 10.408, "c": 7.343}, "sites": [["Ho", "4a", 0.04, 0, 0], ["Ho", "8c", 0.2315, 0.2679, 0.7575], ["Re", "4a", 0.5023, 0, 0], ["O", "4b", 0, 0.1303, 0.25], ["O", "4b", 0, 0.5754, 0.25], ["O", "4b", 0, 0.8634, 0.25], ["O", "8c", 0.1749, 0.3698, 0.0392], ["O", "8c", 0.2041, 0.3777, 0.4761]], "relaxed_in": "r²SCAN", "before_relaxation": {"source": "a calculated one from the Materials Project", "space_group": "C222_1", "cell": {"a": 7.521, "b": 10.485, "c": 7.391}, "sites": [["Ho", "4a", 0.0349, 0, 0], ["Ho", "8c", 0.2324, 0.2672, 0.7568], ["Re", "4a", 0.5013, 0, 0], ["O", "4b", 0, 0.1304, 0.25], ["O", "4b", 0, 0.5727, 0.25], ["O", "4b", 0, 0.8623, 0.25], ["O", "8c", 0.1819, 0.3719, 0.038], ["O", "8c", 0.2044, 0.3776, 0.4755]]}}, "notes_on_the_results": {"notes": ["Through its 8 O, Ho1 shares edges with 10 Ho and 2 Re. Through its 7 O, Ho2 shares edges with 7 Ho and 2 Re, and corners with 1 Ho and 2 Re. Through its 6 O, Re shares edges with 6 Ho, and corners with 4 Ho and 2 Re (Re–O–Re 134°).", "Another structure of this formula, one from the Materials Project in space group Amm2, lies 25 meV per atom above the crystal.", "The relaxed crystal is itself among the listed phases, one from the Materials Project, and the Materials Project or the COD lists a sample in its space group.", "The band gap is indirect, from the zone-boundary point k = (0, 0, 0.5) to Γ. The least direct gap lies at the zone-boundary point k = (0, 0, 0.5). Here k is in the reciprocal axes of the conventional cell.", "A further run with spin–orbit coupling gave no result, since in it the electrons did not reach self-consistency.", "Without a U, the gap in r²SCAN of a compound with moments on an open d shell can be several times too narrow."]}, "run_times": {"relaxation_and_ground_state": ["The learned potential PET-OMat, first guess at the structure, which DFT may not use (22 atoms): 7 s on 4 vCPUs (AMD EPYC).", "Our DFT code, r²SCAN single point, 2 runs (22 atoms): 36 s (36 k-points, spin-polarised) and 36 s (5×5×5 k-mesh, light settings) on 4 vCPUs (AMD EPYC).", "Our DFT code, r²SCAN single point, 16 runs (spin-polarised): from 17 s (22 atoms, 5×5×5 k-mesh, light settings) to 2.2 min (88 atoms, 32 k-points, light settings) on 16 vCPUs (AMD EPYC), summing to 14 min.", "Our DFT code, r²SCAN relaxation, 2 runs (22 atoms, spin-polarised): 30 s (60 k-points, 7 steps) and 71 s (144 k-points, 9 steps) on 16 vCPUs (AMD EPYC).", "Our DFT code, r²SCAN single point with band energies, 2 runs (22 atoms, 128 k-points, spin-polarised): 31 s (bands at 10 k-points) and 78 s (bands at 144 k-points) on 16 vCPUs (AMD EPYC)."]}}